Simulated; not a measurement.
{"formula": "K2NaSbCl6", "space_group": "P2_1/c", "property": "orbital make-up of the electronic states", "method": {"name": "r²SCAN+rVV10, with Löwdin's projections of the states", "program": "our DFT code", "known_error": "In our tests on 61 crystals, our DFT code and VASP agreed within 0.05 eV on a centre and 1 point on a share nine times in ten, but another choice of orbitals often changes a share by 10 to 60% of itself, and typically moves a centre by 0.1 eV, or by 0.3 for an early metal's d and 0.7 for a metal's p."}, "notes": ["Our DFT code projects the states on free atoms' orbitals, made orthogonal by Löwdin's method, and our own script averages over energy, so counts and shares are approximate.", "A shell's centre is the mean energy of the middle 80% of its filled states, over all its element's atoms, and its marks are the means around their 10% and 90% points. Its count includes its share of the bonds, so a formally empty shell has one too.", "Energies are from the valence-band top, and states are counted down to −17 eV. A shell may have gaps between its marks, so its centre is a mean and needn't be a level. Weight in a distant band can pull a mark far out, and the centre too.", "The shares of the highest filled and the lowest empty state are means over any states that are degenerate with them. Those within 0.3 eV can differ, since a flatter band nearby can outweigh that state.", "The rest of the states lies in shells that aren't named, such as most elements' outer s, or in no orbital, as between the atoms. Most metals' empty p shells aren't projected on, so their neighbours' counts and shares take in part of that weight.", "These states are calculated without spin–orbit coupling, which would split Sb 5p.", "The remaining notes are on the crystal's structure and ground state.", "The gap of a halide in r²SCAN+rVV10 is typically 25 to 35% too narrow, by our tests.", "With spin–orbit coupling a gap in r²SCAN+rVV10 is usually too narrow, so it needn't be nearer the real one than the gap without."], "caution": "The crystal's structure or ground state is in some doubt; see the notes after the results.", "structure": {"cell": {"a": 7.071, "b": 7.582, "c": 12.541, "beta": 124.98}, "sites": [["K", "4e", 0.2787, 0.0826, 0.7492], ["Na", "2a", 0, 0, 0], ["Sb", "2d", 0.5, 0, 0.5], ["Cl", "4e", 0.1457, 0.0272, 0.2531], ["Cl", "4e", 0.2443, 0.688, 0.0521], ["Cl", "4e", 0.3716, 0.2013, 0.053]], "relaxed_in": "r²SCAN+rVV10", "starting_structure": "a calculated one from the Open Quantum Materials Database"}, "values": {"filled_shells": {"K 3p": {"electrons_per_atom": 6.0, "centre_eV": -12.1, "lower_mark_eV": -12.1, "upper_mark_eV": -12.0}, "Sb 5s": {"electrons_per_atom": 2.0, "centre_eV": -6.85, "lower_mark_eV": -11.7, "upper_mark_eV": -0.1}, "Sb 5p": {"electrons_per_atom": 1.9, "centre_eV": null, "lower_mark_eV": null, "upper_mark_eV": -3.7}, "Cl 3p": {"electrons_per_atom": 5.6, "centre_eV": -2.1, "lower_mark_eV": -3.7, "upper_mark_eV": -1.3}}, "shares_within_0.3_eV_of_the_valence_band_top_percent": {"Cl 3p": 74, "Sb 5s": 23, "the rest": 3}, "shares_within_0.3_eV_of_the_conduction_band_bottom_percent": {"Sb 5p": 59, "Cl 3p": 22, "the rest": 19}, "shares_of_the_highest_filled_state_percent": {"Cl 3p": 74, "Sb 5s": 24, "the rest": 2}, "shares_of_the_lowest_empty_state_percent": {"Sb 5p": 59, "Cl 3p": 18, "the rest": 23}}, "ground_state": {"method": "r²SCAN+rVV10", "program": "our DFT code", "energy_above_hull_meV_per_atom": 14, "magnetic_order": "none"}, "notes_on_the_results": {"notes": ["Part of Sb 5p lies far down, among the s bands, which pull its lower mark down to −14.5 eV, and can pull its centre too, which comes out at −5.17 eV, so neither is given as a value.", "The highest energy at which K 3p holds most of the states is −12.00 eV, and the next band begins 3.55 eV above that.", "The remaining notes are on the crystal's structure and ground state.", "Learned potentials relaxed some other structures of this formula and put them higher, and DFT didn't calculate them, so one may still be lower."]}, "run_times": {"this_property": ["Our DFT code, r²SCAN+rVV10 single point with density of states (20 atoms, 48 k-points, 384-point k-mesh for the density of states): 2.3 min on 16 vCPUs (Intel Xeon)."]}}